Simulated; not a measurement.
{"formula": "Na2AgSrBr5", "space_group": "Cmc2_1", "property": "electric field gradients and quadrupole couplings", "method": {"name": "r²SCAN+rVV10", "program": "dft", "known_error": "In our tests on 74 crystals, 83 quadrupole couplings of various elements lay typically 10% from the measured ones, and within 25% four times in five, though small ones can be far off."}, "notes": ["The gradients are for atoms at rest. Vzz is the tensor's principal value of largest size. A coupling is the size of eQVzz/h, for the isotope's tabulated quadrupole moment Q (Stone, IAEA, INDC(NDS)-0833, 2021). A site's number counts its element's sites in the structure's order.", "The remaining notes are on the crystal's structure and ground state.", "r²SCAN+rVV10 puts Cu's and Ag's filled d levels too high, so such a compound's gap is typically 1 to 2 eV too narrow, and can close."], "caution": "Some of these results are doubtful; see the notes after them.", "structure": {"cell": {"a": 4.343, "b": 17.971, "c": 14.499}, "sites": [["Na", "4a", 0, 0.0628, 0], ["Na", "4a", 0, 0.049, 0.2611], ["Ag", "4a", 0, 0.3845, 0.0101], ["Sr", "4a", 0, 0.2564, 0.6634], ["Br", "4a", 0, 0.0907, 0.6282], ["Br", "4a", 0, 0.2111, 0.3008], ["Br", "4a", 0, 0.2346, 1.0134], ["Br", "4a", 0, 0.4212, 0.6314], ["Br", "4a", 0, 0.4949, 0.8878]], "relaxed_in": "r²SCAN+rVV10", "starting_structure": "a calculated one from the Alexandria database"}, "values": {"sites": {"Na1": {"Vzz_1e21_V_per_m2": 0.75, "asymmetry": 0.48, "isotope": "23Na", "quadrupole_coupling_size_MHz": 1.88, "highest_NQR_line_MHz": 0.975}, "Na2": {"Vzz_1e21_V_per_m2": -0.33, "asymmetry": 0.7, "isotope": "23Na", "quadrupole_coupling_size_MHz": 0.821, "highest_NQR_line_MHz": 0.442}, "Ag": {"Vzz_1e21_V_per_m2": -5.27, "asymmetry": 0.0}, "Sr": {"Vzz_1e21_V_per_m2": 1.97, "asymmetry": 0.83, "isotope": "87Sr", "quadrupole_coupling_size_MHz": 14.5, "highest_NQR_line_MHz": 2.28}, "Br1": {"Vzz_1e21_V_per_m2": -5.91, "asymmetry": 0.04, "Vzz_axis": "towards a neighbouring Sr", "isotope": "79Br", "quadrupole_coupling_size_MHz": 44.1, "highest_NQR_line_MHz": 22.1}, "Br2": {"Vzz_1e21_V_per_m2": 4.01, "asymmetry": 0.74, "Vzz_axis": "at 49° to its shortest bond (to Na)", "isotope": "79Br", "quadrupole_coupling_size_MHz": 30.0, "highest_NQR_line_MHz": 16.3}, "Br3": {"Vzz_1e21_V_per_m2": 13.0, "asymmetry": 0.07, "Vzz_axis": "towards a neighbouring Ag", "isotope": "79Br", "quadrupole_coupling_size_MHz": 96.7, "highest_NQR_line_MHz": 48.4}, "Br4": {"Vzz_1e21_V_per_m2": 3.79, "asymmetry": 0.67, "Vzz_axis": "along a", "isotope": "79Br", "quadrupole_coupling_size_MHz": 28.3, "highest_NQR_line_MHz": 15.2}, "Br5": {"Vzz_1e21_V_per_m2": 10.3, "asymmetry": 0.8, "Vzz_axis": "towards a neighbouring Ag", "isotope": "79Br", "quadrupole_coupling_size_MHz": 77.1, "highest_NQR_line_MHz": 42.5}}}, "ground_state": {"method": "r²SCAN+rVV10", "program": "dft", "energy_above_hull_meV_per_atom": 80, "magnetic_order": "none"}, "notes_on_the_results": {"notes": ["By Löwdin's projections, Br1's p orbital along the axis of Vzz holds 1.86 electrons, and the two across it 1.85 each on average; Br3's p orbital along the axis of Vzz holds 1.80 electrons, and the two across it 1.85 each on average; Br5's p orbital along the axis of Vzz holds 1.85 electrons, and the two across it 1.92 each on average. These counts move charge from anions to cations, so they compare only between sites with like neighbours, and to about 0.03 electron. In our tests an imbalance of under 0.2 electron followed the gradient poorly.", "Where the asymmetry is near 1, Vzz's sign and axis say little.", "The remaining notes are on the crystal's structure and ground state.", "The crystal's relaxation moved far from the starting structure."]}, "run_times": {"this_property": ["r²SCAN+rVV10 single point with electric field gradients (18 atoms, 80 k-points): 21 s on 16 vCPUs (Intel Xeon).", "r²SCAN+rVV10 single point (18 atoms, 80 k-points): 27 s on 16 vCPUs (Intel Xeon).", "Together these used 13 vCPU-minutes."]}}